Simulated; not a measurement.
{"formula": "Yb2TeO6", "space_group": "P321", "property": "magnetic ordering temperature, exchange couplings and magnons", "method": {"name": "r²SCAN fit to collinear orders' energies, with a classical Monte Carlo", "program": "The DFT code and UppASD 6.0.2", "known_error": "Our tests had too few crystals with such spins to give its error."}, "notes": ["These values belong to the calculated collinear order, which may well not be the real one, and another order would have others.", "The couplings are from the energies of collinear orders, with the relaxed crystal held. 24 runs were made, in cells of up to 54 atoms. The k-meshes have 24 to 72 points.", "The Curie–Weiss temperature is much rougher than an ordering temperature, and can have the wrong sign where couplings compete.", "With the same couplings, quantum spins S would have mean-field and Curie–Weiss temperatures (S + 1)/S times as large as these classical ones.", "An element's sites are numbered as they come in the structure.", "The remaining notes are on the crystal's structure and ground state.", "A real form can lie above another if it is made at high pressure or temperature. DFT can also misrank two forms, as r²SCAN puts rutile above anatase, and hcp Co above bcc.", "r²SCAN binds trivalent Yb too weakly, by about 0.6 eV for each Yb atom beyond its usual error, and divalent YbCl₂ by 0.4, in our tests against measurement. It also puts Yb's filled 4f levels too high, which narrows the gap of a compound of divalent Yb or closes it.", "The ground state's band edges weren't searched for again with spin–orbit coupling, so its gap with that may be too wide. The ground state's two gaps alone don't show whether spin–orbit coupling has inverted the bands.", "Beside the open 4f shell of trivalent Ce, Eu or Yb, the gap in r²SCAN usually opens at the 4f levels, and was 4 to 8 times too narrow in our tests on five oxides.", "With spin–orbit coupling a gap in r²SCAN is usually too narrow, unless the bands are inverted, so it needn't be nearer the real one than the gap without.", "r²SCAN can choose the wrong magnetic order, or give one to a crystal that really has none."], "caution": "The crystal's structure or ground state is in some doubt; see the notes after the results.", "structure": {"cell": {"a": 9.014, "c": 5.074}, "sites": [["Yb", "3e", 0.3765, 0, 0], ["Yb", "3f", 0.7141, 0, 0.5], ["Te", "1a", 0, 0, 0], ["Te", "2d", "1/3", "2/3", 0.499], ["O", "6g", 0.0799, 0.2013, 0.2135], ["O", "6g", 0.1316, 0.589, 0.2845], ["O", "6g", 0.2233, 0.463, 0.7149]], "relaxed_in": "r²SCAN", "starting_structure": "a calculated one from the Materials Project"}, "values": {"curie_temperature_K": null}, "ground_state": {"method": "r²SCAN", "program": "dft", "energy_above_hull_meV_per_atom": 6, "magnetic_order": "ferromagnetic", "kind_of_order_is_decided_in_this_method": false}, "notes_on_the_results": {"notes": ["Because of the f moments of Yb, none of the figures below is given as a value.", "They are fitted to E = −Σ J e·e over pairs of unit vectors, so a positive J favours parallel spins. There are 16 couplings, out to 7.7 Å, which take in those of longer bonds. Of the couplings, 2 are too small to tell from none, and taken as none. The fit has no separate term for 4 bonds within that reach, the shortest at 6.76 Å, so their couplings are either missing or taken in by others. The fit misses the energies by 0.00 meV per spin, where those energies span 1.6 meV per spin. The spins are Yb1 1.0 and Yb2 1.0 μB, by the orders' net moments. Spin–orbit coupling is left out, and the functional describes the f moments of Yb badly, so what follows may be far from the truth.", "The chief couplings in meV, each with the first atom's number of such neighbours: Yb1–Yb2 +0.11 (2 at 3.96 Å), +0.43 (2 at 3.98 Å), +0.22 (2 at 3.98 Å), +0.02 (2 at 6.49 Å), +0.02 (2 at 6.58 Å), +0.01 (2 at 6.58 Å); Yb1–Yb1 +0.03 (4 at 4.90 Å), +0.02 (2 at 5.07 Å), +0.03 (2 at 5.88 Å), +0.02 (4 at 7.06 Å); Yb2–Yb2 −0.04 (2 at 5.07 Å), −0.01 (4 at 5.61 Å), +0.02 (2 at 6.76 Å), 0.00 (4 at 7.57 Å).", "All of one atom's couplings add up to: Yb1 +1.92, Yb2 +1.52 meV.", "In the model this order is stable against every small turn, so no spiral, canting or other order lies lower.", "In a classical Monte Carlo (UppASD) it orders at 4.8 K, against 6.7 K in mean field. The Curie–Weiss temperature is +6.6 K for these classical spins.", "Magnons, by UppASD's linear spin-wave theory without anisotropy: their band is 6.5 meV wide, and the stiffness D of ħω = Dq² is 9.6 meV Å², the geometric mean of three principal values that run from 8.7 to 11. That is an exchange stiffness A of 0.06 pJ/m.", "The remaining notes are on the crystal's structure and ground state.", "The crystal lies 6 meV per atom above another structure of this formula, one built by analogy with a form of Tm₂TeO₆, in space group P2_12_12_1.", "The magnetic order is undecided, since the lowest states are too close to rank with confidence."]}, "run_times": {"this_property": ["r²SCAN single point, 24 runs (spin-polarised): from 24 s (27 atoms, 72 k-points) to 1.7 min (54 atoms, 36 k-points) on 16 vCPUs (AMD EPYC), summing to 26 min.", "UppASD, classical Heisenberg Monte Carlo temperature scan with the model's ground state and spin waves (6 spins and 72 couplings per cell, supercells of some thousands of spins): 24 s on 16 vCPUs (AMD EPYC).", "Together these used 7.2 vCPU-hours."]}}